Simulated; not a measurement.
{"formula": "Mg2Ag3", "space_group": "C2/m", "property": "Bader charges", "method": {"name": "r²SCAN, with Bader's analysis of the density", "program": "our DFT code", "known_error": "In our tests on over 100 crystals, our DFT code's and VASP's mean charges of an element differed by 0.01 e in the median, and by about 0.3 e at most, in perchlorates, where our DFT code's match a calculation with all the electrons."}, "notes": ["A Bader charge is not an oxidation state: in a salt it's usually smaller, and in an alloy it also counts how the atoms share the space.", "Our own script averages the atoms' charges, and gives any maximum of the density on a bond between two like atoms of a non-metal or metalloid to those atoms.", "Electrons between the atoms, as in an electride, count as an atom's unless the density has a maximum there."], "caution": "The crystal's structure or ground state is in some doubt; see the notes after the results.", "values": {"mean_charges_e": {"Mg": 1.53, "Ag": -1.02}, "mean_basin_volumes_Å3": {"Mg": 6.5, "Ag": 25.3}}, "structure": {"cell": {"a": 9.191, "b": 4.074, "c": 6.518, "beta": 133.15}, "sites": [["Mg", "4i", 0.4136, 0, 0.2053], ["Ag", "2a", 0, 0, 0], ["Ag", "4i", 0.199, 0, 0.6056]], "relaxed_in": "r²SCAN", "starting_structure": "a calculated one from the Alexandria database"}, "ground_state": {"method": "r²SCAN", "program": "our DFT code", "energy_above_hull_meV_per_atom": 22, "magnetic_order": "none"}, "notes_on_the_results": {"notes": ["The remaining notes are on the crystal's structure and ground state.", "Another structure of this formula, one from Alexandria in space group I4/mmm, lies 10 meV per atom below the crystal."]}, "run_times": {"this_property": ["Our DFT code, r²SCAN single point with Bader charges (5 atoms, 1,008 k-points): 19 s on 4 vCPUs (AMD EPYC)."]}}